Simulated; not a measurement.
{"formula": "C16H12N2NiO5", "space_group": "P-1", "property": "band gap", "method": {"name": "HSE06, without phonons or spin–orbit coupling", "program": "dft", "known_error": "In our tests on 44 magnetic insulators of 3d metals, HSE06 missed the measured gap, mostly an edge of absorption, by 0.7 eV on average, and was usually too wide."}, "notes": ["Excitations within a partly filled d shell can absorb light far below this gap.", "Coordinates of k are in the reciprocal axes of the conventional cell.", "The remaining notes are on the crystal's structure and ground state.", "r²SCAN+rVV10 can choose the wrong magnetic order, or give one to a crystal that really has none."], "caution": "The crystal's structure or ground state is in some doubt; see the notes after the results.", "structure": {"cell": {"a": 7.72, "b": 9.632, "c": 11.163, "alpha": 69.11, "beta": 70.83, "gamma": 91.36}, "sites": [["N", "2i", 0.0239, 0.184, 0.0713], ["N", "2i", 0.1465, 0.9531, 0.6577], ["H", "2i", 0.0155, 0.5672, 0.7372], ["H", "2i", 0.0404, 0.3363, 0.449], ["H", "2i", 0.0632, 0.3606, 0.8894], ["H", "2i", 0.1148, 0.4463, 0.1123], ["H", "2i", 0.1961, 0.6665, 0.3321], ["H", "2i", 0.281, 0.208, 0.3345], ["H", "2i", 0.3073, 0.2644, 0.7473], ["H", "2i", 0.3396, 0.9611, 0.4773], ["H", "2i", 0.3602, 0.7975, 0.0807], ["H", "2i", 0.4017, 0.0174, 0.8607], ["H", "2i", 0.3748, 0.3704, 0.5051], ["H", "2i", 0.3796, 0.3512, 0.0349], ["Ni", "2i", 0.1638, 0.7502, 0.7892], ["C", "2i", 0.0268, 0.8389, 0.3505], ["C", "2i", 0.0168, 0.0216, 0.7206], ["C", "2i", 0.0761, 0.0528, 0.1342], ["C", "2i", 0.0707, 0.2291, 0.5069], ["C", "2i", 0.1071, 0.2558, 0.9366], ["C", "2i", 0.1653, 0.7745, 0.2757], ["C", "2i", 0.2131, 0.9875, 0.0626], ["C", "2i", 0.2024, 0.1585, 0.4438], ["C", "2i", 0.2369, 0.0201, 0.5231], ["C", "2i", 0.255, 0.8462, 0.1375], ["C", "2i", 0.2461, 0.2005, 0.857], ["C", "2i", 0.2986, 0.0658, 0.9195], ["C", "2i", 0.3231, 0.5906, 0.6053], ["C", "2i", 0.37, 0.647, 0.9136], ["C", "2i", 0.4977, 0.5572, 0.5206], ["C", "2i", 0.4941, 0.4252, 0.0276], ["O", "2i", 0.0568, 0.3757, 0.2085], ["O", "2i", 0.1709, 0.51, 0.6386], ["O", "2i", 0.2179, 0.5683, 0.9378], ["O", "2i", 0.345, 0.7012, 0.6386], ["O", "2i", 0.4064, 0.7849, 0.8375]], "relaxed_in": "r²SCAN+rVV10", "starting_structure": "a measured one from the Crystallography Open Database"}, "values": {"band_gap_eV": 3.56, "gap_type": "direct", "valence_top_at": "zone-boundary point k = (0.5, −0.5, 0)", "conduction_bottom_at": "zone-boundary point k = (0.5, −0.5, 0)", "least_direct_gap_eV": 3.56}, "ground_state": {"method": "r²SCAN+rVV10", "program": "dft", "energy_above_hull_meV_per_atom": 184, "band_gap_eV": 2.03, "magnetic_order": "antiferromagnetic", "kind_of_order_is_decided_in_this_method": false}, "notes_on_the_results": {"notes": ["The valence bands are as high at the zone-boundary point k = (0.5, 0.5, 0.5), to within 0.01 eV.", "The remaining notes are on the crystal's structure and ground state.", "Its volume ends 6% smaller than in the measured structure from which it began. The calculation leaves out thermal and zero-point expansion.", "The magnetic order is undecided, since the lowest states are too close to rank with confidence.", "The gap depends on the order: in r²SCAN+rVV10 and on the same k-points, another state, with a net moment of 2.0 μB per formula unit, has a gap that is 0.08 eV narrower."]}, "run_times": {"this_property": ["HSE06 single point with band energies (72 atoms, 12 k-points, bands at 6 k-points, spin-polarised): 1.8 min on 32 vCPUs (AMD EPYC)."]}}